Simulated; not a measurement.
{"formula": "ZnSn", "space_group": "P6_3/mmc", "property": "orbital make-up of the electronic states", "method": {"name": "r²SCAN, with Löwdin's projections of the states", "program": "our DFT code", "known_error": "In our tests on 61 crystals, our DFT code and VASP agreed within 0.05 eV on a centre and 1 point on a share nine times in ten, but another choice of orbitals often changes a share by 10 to 60% of itself, and typically moves a centre by 0.1 eV, or by 0.3 for an early metal's d and 0.7 for a metal's p."}, "notes": ["Our DFT code projects the states on free atoms' orbitals, made orthogonal by Löwdin's method, and our own script averages over energy, so counts and shares are approximate.", "A shell's centre is the mean energy of the middle 80% of its filled states, over all its element's atoms, and its marks are the means around their 10% and 90% points. Its count includes its share of the bonds, so a formally empty shell has one too.", "In our tests against measurement (in arXiv:1505.05245 and arXiv:2007.11150), r²SCAN put the d states of Zn and Cd 1.6 to 3.2 eV too high.", "Energies are from the Fermi level, and states are counted down to −17 eV. A shell may have gaps between its marks, so its centre is a mean and needn't be a level. Weight in a distant band can pull a mark far out, and the centre too.", "Densities of states are of both spins, and are converged to about 5%, except beside narrow peaks and in dips. Those at the Fermi level are averaged over about 0.1 eV, so beside a steep edge they take in its tail.", "The rest of the states lies in shells that aren't named, such as most elements' outer s, or in no orbital, as between the atoms. Most metals' empty p shells aren't projected on, so their neighbours' counts and shares take in part of that weight.", "These states are calculated without spin–orbit coupling, which would split Sn 5p.", "The remaining notes are on the crystal's structure and ground state.", "r²SCAN puts grey tin, the reference for Sn, about 0.1 eV per atom too far below white tin, the metal (against the real difference in Mehl et al., arXiv:2010.07168). So a metal's formation energy can be about 0.1 eV too high for each Sn atom, as our fit to measured intermetallics also finds, with a wide scatter. That changes its energy above the hull only where elemental Sn is a competing phase."], "structure": {"cell": {"a": 4.411, "c": 5.171}, "sites": [["Zn", "2a", 0, 0, 0], ["Sn", "2c", "1/3", "2/3", 0.25]], "relaxed_in": "r²SCAN", "starting_structure": "a calculated one from the Alexandria database"}, "values": {"filled_shells": {"Zn 3d": {"electrons_per_atom": 9.9, "centre_eV": -7.92, "lower_mark_eV": -8.4, "upper_mark_eV": -7.5}, "Sn 5s": {"electrons_per_atom": 1.8, "centre_eV": -7.11, "lower_mark_eV": -9.9, "upper_mark_eV": -2.4}, "Sn 5p": {"electrons_per_atom": 3.0, "centre_eV": -3.13, "lower_mark_eV": -7.7, "upper_mark_eV": -0.7}}, "states_at_the_fermi_level_per_eV_per_atom": 0.37, "mean_states_per_eV_per_atom_in_ranges_from_the_fermi_level": {"−1.5 to 0 eV": 0.36, "−0.3 to 0 eV": 0.31, "0 to 0.3 eV": 0.41, "0 to 1.5 eV": 0.38}, "shares_at_the_fermi_level_percent": {"Sn 5p": 68, "Sn 5s": 8, "Zn 3d": 2, "the rest": 22}, "states_at_the_fermi_level_per_eV_per_atom_of_its_element": {"Zn 3d": 0.013, "Sn 5s": 0.061, "Sn 5p": 0.51}}, "ground_state": {"method": "r²SCAN", "program": "our DFT code", "energy_above_hull_meV_per_atom": 110, "magnetic_order": "none"}, "notes_on_the_results": {"notes": ["Within 1.5 eV of the Fermi level the density of states, per eV and atom and averaged over about 0.1 eV, is highest (0.44) at −0.80 eV. Within 1.5 eV of the Fermi level it is lowest (0.28) at −0.30 eV."]}, "run_times": {"this_property": ["Our DFT code, r²SCAN single point with density of states (4 atoms, 567 k-points, 3,757-point k-mesh for the density of states): 15 s on 4 vCPUs (AMD EPYC)."]}}